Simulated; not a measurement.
{"material": "6 layers of WSe₂, stacked as AbA BcB AbA BcB CaC BcB", "series": ["6 layers of WSe₂: the stacking changes"], "method": "Plane-wave PAW DFT in VASP, with static nuclei and a dipole correction, for a free-standing stack. It's relaxed in r²SCAN+rVV10 at 380 eV and 12×12 k-points, and again in each of rev-vdW-DF2, optB86b-vdW and LDA, on that method's own lattice. The lattice is the lone layer's. HSE06-D3(BJ) gives single points on the r²SCAN+rVV10 structures, at 350 eV and 6×6 k-points. Levels are generalised Kohn–Sham ones, on the mesh and the lines of symmetry, or for HSE06 on its mesh and at the main method's edges and valleys. Spin–orbit coupling is left out unless it's named, and starts with spin were tried in r²SCAN+rVV10. Each layer's type of structure is assumed, and it may never have been made in that form. The stacking is chosen, and keeps its threefold symmetry. It needn't be the lowest. The FFT grids are set by hand, so that compared runs share them, and VASP warns wherever one is under its accurate size.", "definitions": "A stacking's letters are its planes' sites from the bottom, with capitals for the anions and a space between layers. Two layers are parallel if the sites run the same way from the first plane of each to its second. The binding energy is against the layers alone on the same lattice, per area of one interface, and a spacing is between the facing planes of atoms. The potential's step is the electrostatic potential in the vacuum above less that below, and so is positive where the dipole points up. An electron's vacuum level is that much higher below than above. The polarisation is the dipole per area, which is ε₀ times the step. The moved electrons are those that cross the middle of a gap as the layers are put together.", "known_errors": ["Against measurements, r²SCAN+rVV10's mean absolute error, as a share of their mean, is 16% for the steps of BN's and four dichalcogenides' parallel stacks of 2 to 6 layers (chiefly Wang et al., arXiv:2108.07659, and Cao et al., arXiv:2407.20303; 14 values, mostly too low; 18% in changes between like cases, with 13 of 16 the right way; mark met); 0.3% for hexagonal layers' lattice constants, against their bulk crystals' (11 values, mostly too high; 2.2% in changes between like cases, with 53 of 53 the right way; mark met); 1.6% for the distances between layers' middles, against their bulk crystals' (13 values, mostly too high; 3.4% in changes between like cases, with 67 of 67 the right way; mark met). The marks are our own, and were set beforehand.", "r²SCAN+rVV10's steps are 10% off measured ones in bilayers and 20% in thicker stacks, for BN and dichalcogenides. It puts MoS₂'s above those of WS₂, MoSe₂ and WSe₂, where the one study of all four puts it lowest.", "The LDA has no long-range dispersion. Its binding energies in an early sample of bilayers differ from r²SCAN+rVV10's by 34% (144 cases, mostly below, and 50% at worst).", "Band edges and gaps weren't checked against measurements. These methods' gaps, HSE06's included, are usually under a free layer's quasiparticle gap."], "layers": [{"layer": "WSe₂", "structure": "trigonal prismatic (H)", "r²SCAN+rVV10": {"own_lattice_constant_A": 3.303, "strain_percent": 0.0, "size_of_its_own_step_V": 0.0}}], "each_layer_against_the_one_below": ["parallel", "parallel", "parallel", "parallel", "parallel"], "lattice_constant_A": {"r²SCAN+rVV10": 3.303, "rev-vdW-DF2": 3.299, "optB86b-vdW": 3.297, "LDA": 3.252}, "binding_energy_meV_per_A2": {"r²SCAN+rVV10": 21.93, "LDA": 12.44}, "spacings_from_the_bottom_A": {"r²SCAN+rVV10": [3.274, 3.264, 3.265, 3.265, 3.274], "rev-vdW-DF2": [3.183, 3.183, 3.185, 3.183, 3.183], "optB86b-vdW": [3.196, 3.196, 3.198, 3.196, 3.196], "LDA": [3.076, 3.087, 3.089, 3.086, 3.076]}, "potential's_step_mV": {"r²SCAN+rVV10": -49.2, "rev-vdW-DF2": -53.3, "optB86b-vdW": -50.8, "LDA": -65.5, "HSE06-D3(BJ)": -46.5}, "methods_agree_on_its_sign": "yes", "polarisation_pC_per_m": {"r²SCAN+rVV10": -0.436, "rev-vdW-DF2": -0.472, "optB86b-vdW": -0.45, "LDA": -0.58, "HSE06-D3(BJ)": -0.412}, "rise_of_the_mean_potential_at_the_atoms_from_each_layer_to_the_next_mV": {"r²SCAN+rVV10": [-38.9, 47.3, -48.4, -48.1, 38.9], "rev-vdW-DF2": [-40.9, 50.5, -52.1, -51.7, 41.0], "rev-vdW-DF2 with spin–orbit coupling": [-40.4, 49.5, -51.4, -51.1, 40.4], "optB86b-vdW": [-39.3, 47.9, -49.5, -49.1, 39.3], "LDA": [-49.8, 60.7, -63.5, -62.5, 49.6], "HSE06": [-36.1, 44.8, -45.6, -45.5, 36.1]}, "electrons_moved_up_across_each_gap_1e12_per_cm2": {"r²SCAN+rVV10": [1.37, -1.5, 1.49, 1.47, -1.37]}, "gap_eV": {"r²SCAN+rVV10": 1.213, "rev-vdW-DF2": 1.024, "rev-vdW-DF2 with spin–orbit coupling": 0.87, "optB86b-vdW": 1.051, "LDA": 0.936, "HSE06": 1.605}, "valence_and_conduction_edges_against_the_vacuum_above_eV": {"r²SCAN+rVV10": [-5.051, -3.838], "rev-vdW-DF2": [-5.072, -4.049], "rev-vdW-DF2 with spin–orbit coupling": [-5.018, -4.148], "optB86b-vdW": [-5.037, -3.986], "LDA": [-5.046, -4.111], "HSE06": [-5.225, -3.62]}, "their_places": {"r²SCAN+rVV10": ["Γ, with 1%, 7%, 16%, 33%, 35% and 8% on the layers from the bottom", "0.56 of the way from Γ to K, with 9%, 21%, 36%, 23%, 8% and 2% on the layers from the bottom"], "rev-vdW-DF2 with spin–orbit coupling": ["Γ, with 1%, 5%, 13%, 33%, 39% and 9% on the layers from the bottom", "0.56 of the way from Γ to K, with 10%, 21%, 37%, 22%, 8% and 3% on the layers from the bottom"], "HSE06": ["Γ, with 1%, 8%, 18%, 33%, 32% and 8% on the layers from the bottom", "0.56 of the way from Γ to K, with 8%, 21%, 36%, 23%, 9% and 3% on the layers from the bottom"]}, "r²SCAN+rVV10_structure": {"cell_A": [[2.8606, -1.6516, 0.0], [2.8606, 1.6516, 0.0], [0.0, 0.0, 51.0]], "fractional_positions": {"Se": "0.0000 0.0000 0.1436; 0.0000 0.0000 0.2090; 0.3333 0.3333 0.2732; 0.3333 0.3333 0.3386; 0.0000 0.0000 0.4026; 0.0000 0.0000 0.4680; 0.3333 0.3333 0.5320; 0.3333 0.3333 0.5974; 0.6667 0.6667 0.6614; 0.6667 0.6667 0.7268; 0.3333 0.3333 0.7910; 0.3333 0.3333 0.8564", "W": "0.3333 0.3333 0.1763; 0.6667 0.6667 0.3059; 0.3333 0.3333 0.4353; 0.6667 0.6667 0.5647; 0.0000 0.0000 0.6941; 0.6667 0.6667 0.8237"}}, "run_times": ["r²SCAN+rVV10 relaxation in VASP, 3 runs (3 atoms): 64 to 159 s each on 8 vCPUs (AMD EPYC).", "r²SCAN+rVV10 relaxation in VASP (18 atoms): 1,553 s on 16 vCPUs (AMD EPYC).", "r²SCAN+rVV10 single point and bands in VASP (18 atoms): 542 s on 32 vCPUs (AMD EPYC).", "rev-vdW-DF2 relaxation in VASP, 2 runs (3 atoms): 74 to 81 s each on 8 vCPUs (AMD EPYC).", "rev-vdW-DF2 relaxation in VASP (18 atoms): 636 s on 16 vCPUs (AMD EPYC).", "rev-vdW-DF2 single point and bands in VASP (18 atoms): 321 s on 32 vCPUs (AMD EPYC).", "rev-vdW-DF2 single point and bands with spin–orbit coupling in VASP (18 atoms): 1,146 s on 32 vCPUs (AMD EPYC).", "optB86b-vdW relaxation in VASP, 2 runs (3 atoms): 79 to 81 s each on 8 vCPUs (AMD EPYC, Intel Xeon).", "optB86b-vdW relaxation in VASP (18 atoms): 641 s on 16 vCPUs (AMD EPYC).", "optB86b-vdW single point and bands in VASP (18 atoms): 196 s on 32 vCPUs (AMD EPYC).", "LDA relaxation in VASP, 2 runs (3 atoms): 29 to 35 s each on 8 vCPUs (AMD EPYC).", "LDA relaxation in VASP (18 atoms): 551 s on 16 vCPUs (AMD EPYC).", "LDA single point and bands in VASP (18 atoms): 165 s on 32 vCPUs (AMD EPYC).", "r²SCAN+rVV10 single points with spin in VASP (18 atoms): 1,754 s on 16 vCPUs (AMD EPYC).", "r²SCAN+rVV10 single points of the layers, together and alone, in VASP (18 atoms): 919 s on 16 vCPUs (AMD EPYC).", "HSE06-D3(BJ) single point in VASP (18 atoms): 1,684 s on 32 vCPUs (AMD EPYC)."]}